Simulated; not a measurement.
{"material": "amorphous Si₆₄Al₃₆ oxide", "nominal_atomic_percent": {"Al": 12.77, "O": 64.54, "Si": 22.7}, "how_its_cells_were_made": "The learned potential PET-MAD-S 1.6 cooled 6 melts of about 100 atoms (starting temperature 4000 to 4400 K) at 88 to 96 K/ps, with its pressure corrected to DFT's, to 45% of their starting temperature, and then to 300 K in a few ps. VASP, in r²SCAN+rVV10 without spin, then relaxed each glass's atoms and volume at 0 K. Springs kept the hot anions from pairing. So fast a quench leaves more disorder than a real glass has, and the composition may really crystallise or unmix.", "cell": "Number 1 of 6. One cell's values scatter about the glass's.", "atoms_in_the_cell": {"Al": 12, "O": 62, "Si": 22}, "structure": {"method": "A learned potential's quench, last relaxed in r²SCAN+rVV10 by our DFT code.", "cubic_cell_side_angstrom": 10.982, "positions_angstrom": {"Al": [[3.25, 9.18, 4.21], [6.79, 3.63, 1.24], [3.08, 8.24, 1.1], [5.21, 6.54, 4.96], [5.4, 2.93, 8.46], [7.3, 9.62, 7.1], [3.37, 1.16, 10.49], [4.55, 5.84, 2.18], [0.72, 7.68, 9.75], [2.88, 9.38, 9.14], [10.75, 4.34, 3.78], [3.78, 1.46, 4.38]], "O": [[4.14, 10.32, 9.92], [6.75, 5.83, 4.66], [6.81, 2.4, 7.24], [0.88, 6.02, 9.26], [6.11, 10.59, 7.93], [1.13, 8.58, 8.26], [7.6, 8.15, 10.8], [2.72, 3.94, 2.46], [2.26, 8.82, 5.55], [8.12, 1.51, 9.33], [4.12, 3.46, 7.49], [2.19, 8.48, 10.56], [5.59, 7.15, 9.27], [3.43, 5.73, 8.72], [8.03, 6.13, 9.32], [4.89, 1.95, 5.59], [4.34, 1.97, 2.83], [2.85, 0.33, 0.98], [7.18, 3.23, 4.77], [2.64, 10.43, 7.76], [4.65, 8.95, 1.34], [4.98, 6.47, 6.65], [3.59, 8.2, 7.93], [2.07, 1.38, 9.37], [7.74, 4.47, 2.55], [2.17, 1.68, 6.68], [0.44, 10.43, 1.28], [9.12, 0.48, 0.47], [3.2, 6.58, 1.48], [4.04, 5.5, 3.97], [1.65, 4.14, 7.41], [2.39, 9.26, 2.6], [3.66, 2.71, 0.26], [6.47, 9.59, 3.11], [6.91, 0.63, 4.89], [6.66, 10.77, 10.53], [7.66, 8.3, 8.1], [0.14, 0.38, 7.91], [10.35, 4.43, 2.04], [9.32, 1.88, 6.84], [8.18, 4.4, 0.23], [4.6, 8.02, 3.96], [5.99, 6.86, 2.22], [8.85, 10.33, 6.81], [4.34, 10.64, 4.41], [9.28, 4.89, 4.56], [6.32, 4.01, 9.49], [6.36, 9.19, 5.68], [1.23, 5.23, 4.17], [1.65, 0.65, 3.42], [0.08, 2.67, 4.13], [5.18, 4.21, 1.66], [9.92, 0.54, 2.99], [8.97, 6.64, 1.46], [2.89, 3.33, 5.03], [1.88, 6.59, 6.81], [9.14, 9.2, 1.73], [10.88, 0.3, 5.36], [7.02, 2.03, 0.81], [10.27, 8.04, 10.6], [8.75, 3.83, 8.51], [4.99, 1.51, 9.39]], "Si": [[5.56, 8.38, 2.51], [7.73, 0.96, 10.82], [7.81, 4.6, 9.56], [2.11, 8.18, 7.0], [2.64, 4.58, 3.95], [3.9, 3.06, 1.76], [7.74, 4.67, 4.28], [10.03, 0.38, 6.73], [7.19, 7.52, 9.36], [9.02, 8.03, 0.6], [4.49, 6.8, 8.13], [9.86, 10.64, 1.63], [1.73, 0.73, 7.96], [2.76, 3.18, 6.72], [0.09, 1.11, 3.99], [1.84, 10.72, 2.01], [5.55, 10.94, 9.36], [6.46, 2.04, 5.57], [9.0, 5.08, 1.57], [6.05, 10.25, 4.55], [8.34, 2.36, 7.99], [1.9, 5.58, 8.11]]}}, "density": {"method": "The volume that VASP's r²SCAN+rVV10 gave after the learned potential's quench.", "known_error": "It was 4% from the measured density (root mean square) in 45 oxide glasses and dense films.", "g_per_cm3": 2.42}, "thermal_conductivity": {"method": "Calculated by the harmonic theory of Allen and Feldman, in r²SCAN+rVV10 without spin, by our plane-wave PAW DFT code. That relaxed the cell's atoms again at its volume, to 0.003 eV/Å, and found its force constants by perturbation theory, at 500 eV and Γ. They were interpolated to 4×4×4 wavevectors, with the long-ranged forces of the Born charges. A mode's diffusivity sums its couplings to the others by the heat flux, and we gave that sum's delta function a Gaussian's standard deviation of 1.6 meV, which is four spacings of the lower half of the modes. The modes have Bose–Einstein statistics, and the structure is frozen at every temperature. Anharmonicity, the long free paths of sound waves, any electrons' heat and a film's interfaces are left out.", "known_error": "It usually reads low, and it failed its check on films. For about 55 bulk oxide glasses at room temperature, it gave a median 0.8 of the measured value, and 0.65 to 1.1 for eight in ten. About a quarter of those were measured as diffusivities, which we multiplied by our own heat capacities. For 19 oxide and nitride films the median was 0.8 too, but that range was 0.5 to 1.6, and it predicted the changes between one laboratory's films no better than assuming none. In–Zn and In–Ga–Zn oxides read 0.45 to 0.75, and no oxide of Hf or Zr could be checked. Other temperatures are nearly unchecked, and the cold values can be much lower still, as Si₃N₄'s was at 100 K.", "at_300_k_w_per_m_k": 0.909, "along_x_y_and_z_at_300_k_w_per_m_k": [0.864, 0.931, 0.932], "by_temperature_w_per_m_k": {"100 K": 0.427, "150 K": 0.608, "200 K": 0.739, "250 K": 0.836, "300 K": 0.909, "400 K": 1.01, "500 K": 1.07, "600 K": 1.11}}, "dielectric_response": {"method": "Perturbation theory in r²SCAN+rVV10 by our DFT code, on a shifted 2×2×2 mesh, with the ions' part from the harmonic modes at Γ. One soft mode can dominate that part in a cell.", "known_error": "These weren't themselves checked against measurements. In 356 oxide cells both constants were a median 2% above those of a method in VASP, whose static constant erred by about 25% against measured oxides. That one was 1.6 to 1.8 times too high for five of nine films with much La or Zr, and only 0.4 to 0.6 of the four highest measured constants, those of Nb₂O₅, SrTa₂O₆, LaLuO₃ and a bismuth borate.", "electronic_dielectric_constant": 2.3, "static_dielectric_constant": 5.02, "mean_born_charges_e": {"Al": 2.7, "O": -1.63, "Si": 3.13}}, "run_times": ["r²SCAN+rVV10 relaxation, perturbation theory with a field and Allen–Feldman sums in our DFT code (96 atoms): 294 s on 16 vCPUs (AMD EPYC)."]}